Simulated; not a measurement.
{"material": "amorphous Ta₅₁Ti₂₈Al₁₆Nb₅ oxide", "family": "optical oxide films and glasses", "design": {"base": "Ta", "second": "Al", "second_percent": 16, "third": "Ti", "third_percent": 28, "fourth": "Nb", "fourth_percent": 5}, "nominal_atomic_percent": {"Al": 5.0, "Nb": 1.56, "O": 68.75, "Ta": 15.94, "Ti": 8.75}, "method": "The learned potential PET-MAD-S 1.6 cooled 6 melts of about 98 atoms (starting temperature 3900 to 4400 K) at 87 to 97 K/ps, with its pressure corrected to DFT's, to 45% of their starting temperature, and then to 300 K in a few ps. r²SCAN+rVV10 then relaxed each glass's atoms and volume at 0 K. Springs kept the hot anions from pairing. So fast a quench leaves more disorder than a real glass has, and the composition may really crystallise or unmix. VASP then calculated the cells in r²SCAN+rVV10 at one k-point, without spin. A cell counts as relaxed if no force is over 0.15 eV/Å. A learned potential proposes how the ions follow a strain or a field, and directions in which it slides are pinned. That can leave one cell's modulus a fifth too high. The moduli are Voigt's averages, an upper bound. Neighbours are counted within 1.32 times the cation's usual distance to its three nearest anions, and their means are over the cations. The mean bond length averages each kind of bond's median. The formation energy is from the elements' crystals and molecules, whose runs had their own cutoff and k-meshes, with no correction. The electrons' responses are plain r²SCAN's. The spectrum is of independent electrons on a finer mesh, with the empty bands raised by HSE06's shift. Tauc's line is fitted where α is 30,000 to 200,000 per cm, and no gap is given where it ends well below the cells' lowest transitions. The index is at 633 nm, from ε∞ in a finite field, with that spectrum's dispersion.", "check_against_measurements": {"summary": "Against measurements on dense films and bulk glasses of oxides and oxynitrides, this method's mean error, and its root-mean-square error in a change, were: density 1% low and 5% (45 cases); Young's modulus 18% low and 21% (29 cases); index 1% high and 3% (34 cases); dielectric constant κ 3% low and 37% (76 cases); Tauc gap 13% low and 23% (31 cases, and 1 with no value). Over amorphous materials of all sorts, they were 1% high and 2% for 50 bond lengths, and 1% high and 13% for 53 coordination numbers. No formation energy or thermal conductivity was compared.", "properties": {"density": {"bar": "met", "least_change_taken_as_resolved": "12%"}, "Young's modulus": {"bar": "missed, with an error in a change of 21% (23% among films), against a bar of 11% and 64% for predicting no change", "least_change_taken_as_resolved": "26%"}, "refractive index": {"bar": "missed, with an error in a change of 4.1% among films, against a bar of 3.5% and 19% for predicting no change", "least_change_taken_as_resolved": "7%"}, "dielectric constant κ": {"bar": "missed, with an error in a change of 37% (45% among films), against a bar of 15% and 90% for predicting no change", "least_change_taken_as_resolved": "57%"}, "Tauc gap": {"bar": "missed, with an error in a change of 23%, against a bar of 9% and 39% for predicting no change", "least_change_taken_as_resolved": "26%"}, "mean bond length": {"bar": "missed, with an error in a change of 2.7% among films, against a bar of 2% and 22% for predicting no change", "least_change_taken_as_resolved": "4%"}, "mean coordination number": {"bar": "missed, with an error in a change of 13% (15% among films), against a bar of 10% and 69% for predicting no change", "least_change_taken_as_resolved": "17%"}}}, "density_g_per_cm3": {"mean": 6.028, "standard_error": 0.104, "cells": 6}, "youngs_modulus_gpa": {"mean": 101.952, "standard_error": 2.843, "cells": 6}, "refractive_index": {"mean": 2.116, "standard_error": 0.02, "cells": 4}, "static_dielectric_constant": {"mean": 18.522, "standard_error": 0.757, "cells": 4}, "tauc_gap_ev": {"mean": 4.37, "standard_error": 0.029, "cells": 4}, "mean_coordination": {"mean": 5.386, "standard_error": 0.04, "cells": 6}, "mean_bond_length_angstrom": {"mean": 1.932, "standard_error": 0.004, "cells": 6}, "formation_energy_ev_per_atom": {"mean": -3.101, "standard_error": 0.006, "cells": 6}, "reuss_lower_bound_on_youngs_modulus_gpa": 92.53, "neighbours": {"Al": {"O": {"number": 4.483, "median_distance_angstrom": 1.798}}, "Nb": {"O": {"number": 5.333, "median_distance_angstrom": 1.952}}, "O": {"Al": {"number": 0.321, "median_distance_angstrom": 1.798}, "Nb": {"number": 0.119, "median_distance_angstrom": 1.952}, "Ta": {"number": 1.336, "median_distance_angstrom": 1.976}, "Ti": {"number": 0.672, "median_distance_angstrom": 1.904}}, "Ta": {"O": {"number": 5.755, "median_distance_angstrom": 1.976}}, "Ti": {"O": {"number": 5.231, "median_distance_angstrom": 1.904}}}, "spectrum": {"note": "Near and below the gap it includes the defect states that so fast a quench leaves.", "photon_energy_ev": [3.4, 3.9, 4.4, 4.9, 5.4, 5.9, 6.4, 6.9, 7.4], "epsilon_2": [0.0, 0.001, 0.092, 0.817, 2.536, 4.185, 5.063, 5.349, 5.079]}, "notes_on_the_results": {"remarks": ["HSE06's highest filled and lowest empty levels at Γ, which may be a defect's, lie 3.97, 4.23, 4.28, 4.32 eV apart in the cells. It puts the six levels on each side of the gap 1.16 eV further apart, on average, than r²SCAN does.", "Tauc's line is fitted to the cells' mean r²SCAN spectrum of independent electrons, raised by that much, where α is 30,000 to 200,000 cm⁻¹. α first reaches 10,000 cm⁻¹ at 4.45 eV and 100,000 cm⁻¹ at 5.00 eV.", "The cells' own indices are 2.106, 2.105, 2.082, 2.172, and those cells' mean density is 5.983 g/cm³."]}, "run_times": ["melt and quench on the learned potential PET-MAD-S 1.6 (with VASP's single points, to correct its pressure), 6 runs (96 to 100 atoms): 4,175 to 8,660 s each on 4 vCPUs (AMD EPYC, Intel Xeon).", "r²SCAN+rVV10 relaxation in VASP, 6 runs (96 to 100 atoms): 263 to 3,055 s each on 16 vCPUs (AMD EPYC, Intel Xeon).", "r²SCAN response to a field in VASP, 4 runs (96 to 99 atoms): 1,265 to 3,297 s each on 16 vCPUs (AMD EPYC).", "r²SCAN+rVV10 force constants in VASP, 4 runs (96 to 99 atoms): 467 to 2,659 s each on 16 vCPUs (AMD EPYC, Intel Xeon).", "r²SCAN+rVV10 elastic constants in VASP, 6 runs (96 to 100 atoms): 1,134 to 1,541 s each on 16 vCPUs (AMD EPYC, Intel Xeon).", "HSE06 levels in VASP, 4 runs (96 to 99 atoms): 194 to 365 s each on 16 vCPUs (AMD EPYC).", "r²SCAN optical spectrum in VASP, 4 runs (96 to 99 atoms): 486 to 963 s each on 16 vCPUs (AMD EPYC, Intel Xeon).", "r²SCAN response to a field in VASP (again, by damped steps, as the Born charges had missed their sum rule) (99 atoms): 2,864 s on 16 vCPUs (AMD EPYC)."]}